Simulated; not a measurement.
{"formula": "La10Ga3Te3", "space_group": "P-62m", "property": "plasma frequency and Fermi velocity", "method": {"name": "r²SCAN", "program": "The DFT code and BoltzTraP2 26.3.1", "known_error": "In our tests on 28 metals, its plasma frequencies missed the measured ones by 13% in the median and were mostly too high, most of all in the magnets Fe and FeSn, at 1.7 and 2.6 times the measured."}, "notes": ["BoltzTraP2 interpolated the bands from 112 irreducible k-points. The sums over the Fermi surface are at 300 K, without spin–orbit coupling. The plasma frequency is Drude's, unscreened. All electrons are taken to have one mean free path λ, which isn't calculated. Correlations that make electrons heavier are left out.", "These are the figures of the magnetic order that is given, and can change much with that order."], "caution": "The crystal's structure or ground state is in some doubt; see the notes after the results.", "values": {"plasma_frequency_eV": 1.77, "rms_fermi_velocity_1e5_m_per_s": 2.2, "resistivity_times_mean_free_path_1e-16_ohm_m2": 40.2, "lowest_plasma_frequency_eV": 1.36, "highest_plasma_frequency_eV": 2.38, "resistivity_times_mean_free_path_along_best_axis_1e-16_ohm_m2": 27.1, "resistivity_times_mean_free_path_along_worst_axis_1e-16_ohm_m2": 53.0, "spin_polarisation_of_current_percent": 39}, "structure": {"cell": {"a": 9.467, "c": 6.618}, "sites": [["La", "3f", 0.2544, 0, 0], ["La", "3g", 0.7437, 0, 0.5], ["La", "4h", "1/3", "2/3", 0.2443], ["Ga", "3f", 0.6195, 0, 0], ["Te", "3g", 0.3834, 0, 0.5]], "relaxed_in": "r²SCAN", "starting_structure": "a calculated one from the Alexandria database"}, "ground_state": {"method": "r²SCAN", "program": "dft", "energy_above_hull_meV_per_atom": 78, "magnetic_order": "ferromagnetic", "kind_of_order_is_decided_in_this_method": false}, "notes_on_the_results": {"notes": ["The plasma frequency is 1.36 eV in the ab plane and 2.38 along c, with a root mean square of 1.77.", "The resistivity times λ is 53.0 × 10⁻¹⁶ Ω m² in the ab plane and 27.1 along c, with a harmonic mean of 40.2.", "The mean plasma frequency is 1.48 eV for the majority spin and 0.98 eV for the minority spin, which add in squares. In these sums the two spins have 0.45 and 0.34 states per eV and atom, with root-mean-square velocities of 2.43 and 1.85 × 10⁵ m/s. With one relaxation time, the current's spin polarisation is 39%, in favour of the majority spin.", "The remaining notes are on the crystal's structure and ground state.", "The magnetic order is undecided, since the lowest states are too close to rank with confidence. DFT often gives a metal weak moments that the real one lacks, so this one's may not be real."]}, "run_times": {"this_property": ["r²SCAN single point with band energies, 5 runs (16 atoms, 216 k-points, spin-polarised): from 2.2 min (bands at 20 k-points) to 9.1 min (bands at 320 k-points) on 16 vCPUs (Intel Xeon), summing to 27 min.", "BoltzTraP2, band interpolation and Boltzmann transport, 3 runs (16 atoms): from 4 s (24 bands, 20 irreducible k-points) to 6 s (25 bands, 112 irreducible k-points) on 4 vCPUs (AMD EPYC), summing to 14 s.", "Together these used 7.3 vCPU-hours."]}}